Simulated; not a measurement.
{"formula": "Pb2ZrF8", "space_group": "Pnma", "property": "dielectric response", "method": {"name": "r²SCAN perturbation theory, at 0 K", "program": "dft", "known_error": "In our tests of r²SCAN on salts of Pb or Bi, without spin–orbit coupling, no electronic permittivity under 10 was compared with a measurement."}, "notes": ["The indices and the reflectance, at normal incidence, hold well below the gap and above the vibrations, and the polarisability is by Clausius and Mossotti's relation. A single permittivity is a mean over directions, and the single index and the reflectance follow from the mean electronic permittivity. The principal indices are listed lowest first, and the birefringence is their spread.", "Tensors have x along a and y in the plane of a and b, and a Born tensor is that of the atom at its site's listed position, with a row for each direction of the field. An element's sites are numbered in the structure's order.", "The listed frequencies are harmonic, at Γ and transverse, with each degenerate set given once, and a negative one is imaginary. Stability away from Γ wasn't calculated.", "The remaining notes are on the crystal's structure and ground state.", "The gap of a halide in r²SCAN is typically 25 to 35% too narrow, by our tests.", "With spin–orbit coupling a gap in r²SCAN is usually too narrow, so it needn't be nearer the real one than the gap without."], "caution": "The crystal's structure or ground state is in some doubt; see the notes after the results.", "values": {"static_permittivity": null, "electronic_permittivity": 3.1, "ionic_permittivity": null, "refractive_index": 1.76, "principal_refractive_indices": [1.742, 1.771, 1.774], "birefringence": 0.032, "reflectance_below_the_gap": 0.076, "electronic_polarisability_Å3_per_formula_unit": 15.0, "static_permittivity_tensor": null, "electronic_permittivity_tensor": [[3.03, 0, 0], [0, 3.15, 0], [0, 0, 3.14]], "born_charges_e": [{"site": "Pb1", "mean": 3.32, "tensor": [[3.21, 0, 0.1], [0, 3.46, 0], [0, 0, 3.27]]}, {"site": "Pb2", "mean": 3.34, "tensor": [[3.04, 0, 0.09], [0, 3.26, 0], [0.13, 0, 3.71]]}, {"site": "Zr", "mean": 4.71, "tensor": [[4.59, 0, 0.33], [0, 4.87, 0], [0.12, 0, 4.67]]}, {"site": "F1", "mean": -1.4, "tensor": [[-1.15, 0, -0.2], [0, -1.63, 0], [-0.22, 0, -1.43]]}, {"site": "F2", "mean": -1.42, "tensor": [[-1.38, 0, -0.15], [0, -1.22, 0], [-0.1, 0, -1.67]]}, {"site": "F3", "mean": -1.42, "tensor": [[-1.37, 0.44, -0.13], [0.42, -1.53, 0.09], [-0.08, 0.03, -1.37]]}, {"site": "F4", "mean": -1.42, "tensor": [[-1.43, -0.23, 0.03], [-0.3, -1.43, 0.21], [-0.04, 0.16, -1.4]]}, {"site": "F5", "mean": -1.42, "tensor": [[-1.35, -0.65, -0.09], [-0.65, -1.42, 0.16], [-0.08, 0.12, -1.51]]}], "infrared_active_frequencies_cm-1": [-56, 33, 37, 38, 42, 49, 53, 71, 72, 85, 87, 93, 94, 96, 123, 133, 144, 187, 189, 197, 207, 222, 228, 248, 257, 270, 272, 285, 294, 296, 308, 309, 325, 329, 346, 347, 355, 360, 377, 390, 401, 404, 414, 441, 454, 471, 481, 540, 545], "permittivity_that_each_adds": null, "other_optical_frequencies_cm-1": [-57, -38, -32, -18, 18, 28, 35, 41, 41, 43, 45, 47, 48, 55, 58, 58, 65, 73, 79, 84, 91, 97, 97, 98, 99, 102, 104, 107, 123, 124, 130, 152, 165, 180, 190, 192, 204, 212, 215, 218, 218, 220, 259, 270, 270, 271, 272, 273, 278, 283, 288, 306, 306, 308, 311, 317, 329, 331, 331, 342, 343, 359, 363, 363, 365, 370, 390, 396, 398, 403, 407, 420, 439, 439, 451, 453, 468, 505, 548, 551], "highest_polar_longitudinal_frequency_cm-1": 553}, "structure": {"cell": {"a": 9.584, "b": 5.474, "c": 11.628}, "sites": [["Pb", "4c", 0.0313, 0.25, 0.1673], ["Pb", "4c", 0.151, 0.25, 0.5601], ["Zr", "4c", 0.2587, 0.25, 0.8598], ["F", "4c", 0.3517, 0.25, 0.0262], ["F", "4c", 0.3566, 0.25, 0.6862], ["F", "8d", 0.093, 0.0183, 0.3597], ["F", "8d", 0.1421, 0.0038, 0.9622], ["F", "8d", 0.1476, 0.0093, 0.7512]], "relaxed_in": "r²SCAN", "starting_structure": "a calculated one from the Materials Project"}, "ground_state": {"method": "r²SCAN", "program": "dft", "energy_above_hull_meV_per_atom": 4, "magnetic_order": "none"}, "notes_on_the_results": {"notes": ["The static permittivity is too unsure to count as a result. A vibration at Γ is imaginary, at 57i cm⁻¹, so in r²SCAN the crystal would distort, unless zero-point motion or heat holds it. The ions' response holds only at a minimum. Moving the atoms along the vibration at 57i cm⁻¹ would lower the space group to P2_1/c. From the electrons and the real vibrations alone, the static permittivity would be 40.1 along a, 25.5 along b and 36.8 along c, with a mean of 34.1. That leaves out a polar vibration that came out imaginary or at zero, so a real crystal's value may be far higher for a field along that vibration's dipole.", "The lowest optical vibration's kinetic energy is 96% F, and the highest one's 88% F and 12% Zr.", "By site, the lowest vibration's kinetic energy is 43% F3, 26% F5 and 18% F1.", "The structure's symmetry forbids piezoelectricity.", "The remaining notes are on the crystal's structure and ground state.", "The ground state's band edges weren't searched for again with spin–orbit coupling, so its gap with that may be too wide."]}, "run_times": {"this_property": ["r²SCAN DFPT Γ-point phonons, permittivity and Born charges with their ground state (44 atoms, 16 k-points, further k-points of its own for the field's response): 4.3 min on 16 vCPUs (Intel Xeon)."]}}